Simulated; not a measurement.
{"film": "amorphous In–Zn oxide (In:Zn = 1:2)", "defect": "none", "method": "Plane-wave PAW DFT in VASP 6.6.1, with the potentials In_d, Ga_d_GW, Zn, O and H, at 450 eV, in a periodic amorphous cell of about 72 metal atoms, made self-consistent at the one k-point (¼, ¼, ¼). Each run begins with a rough one in PBEsol, which in a charged cell gives a BRMIX warning, as it starts from neutral atoms. Every run is a single point at a structure that r²SCAN relaxed in our DFT code, in a cell that a learned potential had quenched. r²SCAN and LAK are meta-GGAs, and HSE06 is a screened hybrid. A quadrupole coupling, as NMR sees it, is C_Q = eQV_zz/h, where V_zz is the largest principal value in size of the electric field gradient at the nucleus, with the atoms at rest and no spin. η is that tensor's asymmetry, from 0 to 1, and near 1 the sign of C_Q means little. Q is 2.85783 for ²H, −25.58 for ¹⁷O, 772 for ¹¹⁵In, 107 for ⁷¹Ga and 122 for ⁶⁷Zn, in mb (Pyykkö, Mol. Phys. 116, 1328, 2018), the last good to 8%. The cores are frozen, so their polarisation is left out. Semicore r²SCAN frees the s and p shells under the metals' d shells, with their _sv_GW potentials at 520 eV. In, Ga and Zn count as bonded to O within 2.65, 2.35 and 2.5 Å, and to H within 2.45, 2.2 and 2.25, and H to O within 1.3.", "film's_making": "The film is modelled by 7 cubic, periodic and stoichiometric cells of 156 atoms, with no surface and no hydrogen of their own. A learned potential cooled each from a melt, at 10 K/ps from 1,900 to 700 K, at no pressure. 1 more of this film's cells was dropped for beginning to crystallise. r²SCAN relaxed the cells to zero pressure, though a cube keeps a shear stress of about 1 GPa, and aged them: it put a vacancy (neutral, and +2) or a proton at each O, or a hydride beside each metal atom, relaxed, undid that and relaxed again, and kept any form that was over 0.04 eV lower with no O–O or metal–metal bond. A wider search can still find lower ones. A sputtered or ALD film isn't made so, and its structure may differ.", "known_errors": "Against PySCF's r²SCAN with all electrons in 11 small molecules, the gradients at In, Ga and Zn were on average 10 to 12% too small with the usual potentials, and 2 to 4% with semicore ones, which free the next s and p shells. With either they were about 4% too small at O, and 3% too large at H. In four cells of amorphous InGaZnO₄, semicore potentials raised In's by 10%, Ga's by 9% and Zn's by 4%. No value here is corrected for that. In five defects' cells with the usual potentials, a cutoff of 600 eV or four k-points moved an element's in r²SCAN by under 1% on average. No larger cell was tried, and no second code has repeated a film.", "lab_check": "Against seven measured couplings of Zn, Ga and O in crystalline oxides and hydroxides, r²SCAN's median miss was 20%, which misses our bar of 15%, LAK's 20% and HSE06's 18%. r²SCAN's were 20 to 26% too small at three Ga, 43% at the one Zn, and up to 17% too large at three O. With semicore potentials, which we tried afterwards, its median miss was 18%. We found none at In or H, or in a film.", "summary_of": "Quadrupole couplings", "density_g/cm³": 6.17, "cells": 7, "the mean size of ¹¹⁵In's C_Q over a cell's atoms, in MHz": {"values": 7, "mean": {"r²SCAN": 189, "LAK": 188, "HSE06": 200, "semicore r²SCAN": 206}, "standard_deviation": {"r²SCAN": 11, "LAK": 11, "HSE06": 12, "semicore r²SCAN": 14}, "least": {"r²SCAN": 177, "LAK": 176, "HSE06": 187, "semicore r²SCAN": 190}, "most": {"r²SCAN": 205, "LAK": 203, "HSE06": 216, "semicore r²SCAN": 227}}, "the mean size of ¹⁷O's C_Q over a cell's atoms, in MHz": {"values": 7, "mean": {"r²SCAN": 2.54, "LAK": 2.4, "HSE06": 2.66, "semicore r²SCAN": 2.53}, "standard_deviation": {"r²SCAN": 0.17, "LAK": 0.15, "HSE06": 0.18, "semicore r²SCAN": 0.17}, "least": {"r²SCAN": 2.22, "LAK": 2.11, "HSE06": 2.31, "semicore r²SCAN": 2.21}, "most": {"r²SCAN": 2.73, "LAK": 2.57, "HSE06": 2.86, "semicore r²SCAN": 2.72}}, "the mean size of ⁶⁷Zn's C_Q over a cell's atoms, in MHz": {"values": 7, "mean": {"r²SCAN": 20.3, "LAK": 20.7, "HSE06": 20.9, "semicore r²SCAN": 21.0}, "standard_deviation": {"r²SCAN": 1.0, "LAK": 1.0, "HSE06": 1.0, "semicore r²SCAN": 1.1}, "least": {"r²SCAN": 19.3, "LAK": 19.6, "HSE06": 19.8, "semicore r²SCAN": 19.8}, "most": {"r²SCAN": 22.1, "LAK": 22.5, "HSE06": 22.6, "semicore r²SCAN": 22.9}}}